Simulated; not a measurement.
{"formula": "C3H4F3NO", "space_group": "P2_1/c", "property": "spin–orbit splittings at the band edges", "method": {"name": "r²SCAN with spin–orbit coupling", "program": "dft", "known_error": "In our tests on 11 semiconductors with no atom heavier than tellurium, r²SCAN's split-off energies were typically 5% under the measured ones (in Carrier and Wei, arXiv:cond-mat/0403409), while its gaps are usually too narrow, and its spin splittings have had only one test against measurement (Sakano et al., arXiv:1205.3005)."}, "notes": ["The bands, and so the gap, were made self-consistent with spin–orbit coupling, with no atom moved.", "The crystal has an inversion, which with time reversal keeps every level twofold, so no band's spins are split.", "Coordinates of k are in the reciprocal axes of the conventional cell.", "The remaining notes are on the crystal's structure and ground state.", "In a crystal of molecules, the gap in r²SCAN+rVV10 was typically 35 to 45% narrower than by G₀W₀ in our tests."], "values": {"r²SCAN_gap_without_the_coupling_eV": 5.5, "r²SCAN_gap_with_the_coupling_eV": 5.5, "valence_top_at": "zone-boundary point k = (0.5, 0, 0)", "conduction_bottom_at": "Γ", "valence_spin_splitting_meV": 0, "valence_spin_splitting_coefficient_α_eV_Å": 0, "conduction_spin_splitting_meV": 0, "conduction_spin_splitting_coefficient_α_eV_Å": 0}, "structure": {"cell": {"a": 4.681, "b": 16.463, "c": 6.492, "beta": 109.58}, "sites": [["C", "4e", 0.0432, 0.2449, 0.0433], ["C", "4e", 0.2747, 0.6244, 0.524], ["C", "4e", 0.2818, 0.5733, 0.7189], ["H", "4e", 0.0446, 0.1902, 0.505], ["H", "4e", 0.0942, 0.6015, 0.3813], ["H", "4e", 0.4007, 0.7418, 0.6586], ["H", "4e", 0.4921, 0.6178, 0.4986], ["O", "4e", 0.2666, 0.2102, 0.171], ["N", "4e", 0.221, 0.7085, 0.5594], ["F", "4e", 0.0106, 0.5713, 0.7504], ["F", "4e", 0.3569, 0.004, 0.1935], ["F", "4e", 0.5161, 0.1015, 0.5945]], "relaxed_in": "r²SCAN+rVV10", "starting_structure": "a measured one from the Crystallography Open Database"}, "ground_state": {"method": "r²SCAN+rVV10", "program": "dft", "energy_above_hull_meV_per_atom": 203, "magnetic_order": "none"}, "notes_on_the_results": {"notes": ["Without the coupling, neither edge is a threefold level that lies clear of the other bands, so no split-off energy is given.", "The remaining notes are on the crystal's structure and ground state.", "Its volume ends 7% smaller than in the measured structure from which it began. The calculation leaves out thermal and zero-point expansion."]}, "run_times": {"this_property": ["r²SCAN single point (48 atoms, 20 k-points): 13 s on 4 vCPUs (AMD EPYC).", "r²SCAN single point (48 atoms, 96 k-points): 15 s on 16 vCPUs (AMD EPYC).", "r²SCAN single point with band energies, 2 runs (48 atoms, 20 k-points): 11 s (bands at 20 k-points) and 15 s (bands at 72 k-points) on 16 vCPUs.", "r²SCAN+SOC single point with band energies (48 atoms, 20 k-points, with a search for the band edges over many further k-points): 20 s on 16 vCPUs (AMD EPYC).", "Together these used 17 vCPU-minutes."]}}